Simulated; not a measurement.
{"formula": "Co2VS3", "space_group": "P2_1/m", "property": "magnetic ground state among collinear orders", "method": {"name": "r²SCAN+rVV10", "program": "dft", "known_error": "On insulators without a U in our tests, it told rightly whether a magnet has a net moment or is an antiferromagnet in 124 of 135, missed measured ordered moments by 0.4 μB on average, and gave an order to 9 of 22 that really have none. Its competing phases and elements may have used one too. Put on one zero, their energies agreed within 0.13 meV per atom in nine of ten, but about one magnetic run in fifty ended in another state."}, "notes": ["The moments are spins alone, and a site's is that within a sphere whose radius is about 0.4 of its atom's shortest bond.", "A label such as Co1 counts that element's sites, in the structure's order.", "r²SCAN's large moments can open a gap in a chalcogenide or pnictide of Fe, Co or Ni that is really a metal, as FeSe is, though a real gap may also be over twice as wide.", "r²SCAN puts the magnetic metals Cr, Fe and Co too low in energy beside many of their compounds, so this crystal's energy above the hull may be too high."], "caution": "Some of these results are doubtful; see the notes after them.", "values": {"magnetic_order": "antiferromagnetic", "kind_of_order_is_decided_in_this_method": true, "net_moment_μB_per_formula_unit": 0.0, "site_moments_μB": {"Co1": [1.82, -1.82], "Co2": [1.74, -1.74], "V": [1.27, -1.27], "S1": [0.05, -0.05], "S2": [0.12, -0.12], "S3": [0.11, -0.11]}, "list_of_orders": [{"order": "spins opposed in none of the Co1–Co1 pairs at 2.39 Å, none of the Co2–Co2 pairs at 2.57 Å, all of the Co1–V pairs at 2.61 Å, all of the Co2–V pairs at 2.72 Å and all of the Co1–Co2 pairs at 5.29 Å", "energy_meV_per_magnetic_atom": -0.7}, {"order": "Co opposed to V (spins opposed in none of the Co1–Co1 pairs at 2.39 Å, none of the Co2–Co2 pairs at 2.57 Å, all of the Co1–V pairs at 2.61 Å, all of the Co2–V pairs at 2.72 Å and none of the Co1–Co2 pairs at 5.29 Å)", "energy_meV_per_magnetic_atom": 0}, {"order": "the ground state's order (spins opposed in none of the Co1–Co1 pairs at 2.39 Å, all of the Co2–Co2 pairs at 2.57 Å, all of the Co1–V pairs at 2.61 Å, all of the Co2–V pairs at 2.72 Å and all of the Co1–Co2 pairs at 5.29 Å)", "energy_meV_per_magnetic_atom": 1.5}, {"order": "spins opposed in all of the Co1–Co1 pairs at 2.39 Å, none of the Co2–Co2 pairs at 2.57 Å, none of the Co1–V pairs at 2.61 Å, all of the Co2–V pairs at 2.72 Å and none of the Co1–Co2 pairs at 5.29 Å", "energy_meV_per_magnetic_atom": 89}]}, "structure": {"cell": {"a": 6.545, "b": 3.435, "c": 9.134, "beta": 98.65}, "sites": [["Co", "2e", 0.0592, 0.25, 0.426], ["Co", "2e", 0.6285, 0.25, 0.0797], ["V", "2e", 0.2189, 0.25, 0.705], ["S", "2e", 0.5462, 0.25, 0.8327], ["S", "2e", 0.7261, 0.25, 0.4829], ["S", "2e", 0.9571, 0.25, 0.1797]], "relaxed_in": "r²SCAN+rVV10", "starting_structure": "a guess, made by putting other elements into a known structure and scaling its cell"}, "ground_state": {"method": "r²SCAN+rVV10", "program": "dft", "energy_above_hull_meV_per_atom": 139}, "notes_on_the_results": {"notes": ["By their coarse meshes of k-points, the list's energies can be several meV off.", "Spins are parallel out to 2.39 Å, and opposed in all of the Co1–V pairs at 2.60 Å and in all at 2.65 Å.", "This is the lowest state found from 49 collinear starts. The list's distances and energies, per Co or V atom, are from rougher runs with fewer k-points, on the structure relaxed from parallel spins. With the two compared states relaxed and with the full k-points, this state lies 11.3 meV per Co or V atom below the state that parallel spins led to. The order that is lowest in the list ends 10.5 meV per Co or V atom above this one. Some spins of a parallel start turned over by themselves, so there is no relaxed parallel state to compare with. The list leaves out further states, from +3.4 up.", "This order ends lower than in the list, after a relaxation that strains the crystal by up to 1.5% and shifts atoms by up to 0.08 Å."]}}